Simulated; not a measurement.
{"formula": "C14H28N12O10", "space_group": "P-1", "property": "Bader charges", "method": {"name": "r²SCAN+rVV10, with Bader's analysis of the density", "program": "our DFT code", "known_error": "In our tests on over 100 crystals, our DFT code's and VASP's mean charges of an element differed by 0.01 e in the median, and by about 0.3 e at most, in perchlorates, where our DFT code's match a calculation with all the electrons."}, "notes": ["Sites are numbered by element in the order of the structure's list, and are given only where an element's atoms differ by 0.05 e or more.", "A Bader charge is not an oxidation state: in a salt it's usually smaller, and in an alloy it also counts how the atoms share the space.", "Our own script averages the atoms' charges, and gives any maximum of the density on a bond between two like atoms of a non-metal or metalloid to those atoms.", "The remaining notes are on the crystal's structure and ground state.", "In a crystal of molecules, the gap in r²SCAN+rVV10 was typically 35 to 45% narrower than by G₀W₀ in our tests."], "structure": {"cell": {"a": 6.912, "b": 7.775, "c": 9.535, "alpha": 88.04, "beta": 84.09, "gamma": 91.72}, "sites": [["C", "2i", 0.0564, 0.3989, 0.3156], ["C", "2i", 0.0651, 0.0545, 0.7056], ["C", "2i", 0.0862, 0.4583, 0.4605], ["C", "2i", 0.2593, 0.0591, 0.8944], ["C", "2i", 0.2748, 0.643, 0.035], ["C", "2i", 0.3547, 0.9212, 0.6938], ["C", "2i", 0.4194, 0.5289, 0.9574], ["H", "2i", 0.0003, 0.185, 0.8937], ["H", "2i", 0.1046, 0.5986, 0.8388], ["H", "2i", 0.1302, 0.3457, 0.5194], ["H", "2i", 0.1316, 0.9301, 0.4413], ["H", "2i", 0.1914, 0.8297, 0.2775], ["H", "2i", 0.2147, 0.5461, 0.4464], ["H", "2i", 0.1824, 0.1843, 0.0762], ["H", "2i", 0.3386, 0.4181, 0.9228], ["H", "2i", 0.3606, 0.4227, 0.6574], ["H", "2i", 0.3987, 0.0762, 0.0739], ["H", "2i", 0.3917, 0.2057, 0.3317], ["H", "2i", 0.4731, 0.7871, 0.5246], ["H", "2i", 0.4807, 0.6003, 0.8612], ["H", "2i", 0.475, 0.6664, 0.2708], ["O", "2i", 0.0989, 0.5471, 0.7389], ["O", "2i", 0.1211, 0.6776, 0.9774], ["O", "2i", 0.1738, 0.3062, 0.2521], ["O", "2i", 0.3092, 0.7011, 0.151], ["O", "2i", 0.4559, 0.3349, 0.6443], ["N", "2i", 0.0966, 0.1077, 0.8365], ["N", "2i", 0.0989, 0.8994, 0.3426], ["N", "2i", 0.1933, 0.9605, 0.6317], ["N", "2i", 0.2791, 0.1076, 0.0236], ["N", "2i", 0.3915, 0.9662, 0.8243], ["N", "2i", 0.4878, 0.8292, 0.6227]], "relaxed_in": "r²SCAN+rVV10", "starting_structure": "a measured one from the Crystallography Open Database"}, "values": {"mean_charges_e": {"C": 1.24, "H": 0.41, "O": -1.27, "N": -1.34}, "charges_of_unlike_sites_e": {"C1": 1.68, "C2": 1.77, "C3": 0.0, "C4": 1.79, "C5": 1.71, "C6": 1.72, "C7": 0.0, "H1": 0.53, "H2": 0.66, "H3": 0.06, "H4": 0.51, "H5": 0.53, "H6": 0.08, "H7": 0.5, "H8": 0.04, "H9": 0.6, "H10": 0.52, "H11": 0.5, "H12": 0.51, "H13": 0.06, "H14": 0.63, "N1": -1.37, "N2": -1.36, "N3": -1.31, "N4": -1.35, "N5": -1.31, "N6": -1.34}, "mean_basin_volumes_Å3": {"C": 5.6, "H": 3.2, "O": 16.2, "N": 14.9}}, "ground_state": {"method": "r²SCAN+rVV10", "program": "our DFT code", "energy_above_hull_meV_per_atom": 69, "magnetic_order": "none"}, "notes_on_the_results": {"notes": ["The remaining notes are on the crystal's structure and ground state.", "Its volume ends 8% smaller than in the measured structure from which it began. The calculation leaves out thermal and zero-point expansion."]}, "run_times": {"this_property": ["Our DFT code, r²SCAN+rVV10 single point with Bader charges (64 atoms, 80 k-points): 38 s on 16 vCPUs (AMD EPYC)."]}}